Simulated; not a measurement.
{"formula": "In", "space_group": "I4/mmm", "property": "dilute substitutional solute", "of": {"solute": "As"}, "method": {"name": "r²SCAN supercell, relaxed in a fixed cell and corrected for its strain", "program": "dft", "known_error": "In pure non-magnetic metals, plain r²SCAN missed 22 measured heats of solution by 0.13 eV on average and up to 0.5, 32 changes of volume by 0.6 Å³ and up to 3.8, with transition metals' the worst, and 18 bindings with a vacancy by 0.07 eV and up to 0.2, and all three heats at saturation were 0.3 to 0.7 eV too high."}, "notes": ["One atom of As took the place of one of In in a supercell of 48 atoms that repeats every 9.3 Å, and the atoms were relaxed in the fixed cell.", "No site between the atoms was calculated. Each relaxation kept its starting symmetry, so a lower form with less would have been missed. Zero-point motion and the entropy of vibrations are left out."], "values": {"replaces": "In", "heat_of_solution_from_its_element_eV": 0.44, "heat_of_solution_at_saturation_eV": 1.22, "change_of_volume_Å3_per_solute_atom": -3.2, "strongest_binding_with_a_neighbouring_vacancy_eV": null}, "structure": {"cell": {"a": 3.286, "c": 4.872}, "sites": [["In", "2a", 0, 0, 0]], "relaxed_in": "r²SCAN", "starting_structure": "a measured one from the Crystallography Open Database"}, "ground_state": {"method": "r²SCAN", "program": "dft", "energy_above_hull_meV_per_atom": 0, "magnetic_order": "none"}, "notes_on_the_results": {"notes": ["With a vacancy of In at 3.37 Å, a check fails. Of the 24 atoms over 5.7 Å away, it moves 24 by more than the 0.5 Å that is allowed. The largest such move is In's 1.77 Å, so the supercell may be too small for it, or the crystal unstable. With the atom put back, the supercell doesn't return to the crystal's state, but stays 0.39 eV above it. So any figure below for the binding energy is only as calculated, and doesn't count as a value.", "Its heat of solution is 0.44 eV, counted from black As (space group Cmce, not its usual form). At saturation the heat is 1.22 eV, with a chemical potential, counted from the element at 0 K, of −0.78 eV for As, in equilibrium with solid InAs from the Materials Project. The higher that is, the less dissolves.", "Relaxing moves the nearest atoms: 12 In by 0.09 Å inwards on average. By the cell's stress and the host's bulk modulus, each atom of As would shrink the crystal by 3.2 Å³, or 12% of a mean atom's volume. No moment was put on the solute.", "Its binding energy with a vacancy of In at 3.37 Å is 0.35 eV, so they attract. There the As moves 1.41 Å towards the empty site, which is 42% of the way. With other neighbours it is 0.10 eV for In at 3.29 Å. Each is counted from the solute and the vacancy in cells of their own, with every cell corrected for its strain."]}, "run_times": {"this_property": ["Choice of a supercell: 3 s on 16 vCPUs (Intel Xeon).", "r²SCAN single point, 3 runs (1 atom, 6,144 k-points): 31 to 36 s each on 4 vCPUs (AMD EPYC), summing to 1.7 min.", "r²SCAN single point, 5 runs (128 k-points): from 45 s to 2.9 min (both of those: 47 atoms) on 16 vCPUs (AMD EPYC), summing to 8.9 min.", "r²SCAN relaxation in a fixed cell, 8 runs (18 k-points): from 24 s (48 atoms, 4 steps) to 4.3 min (47 atoms, 21 steps) on 16 vCPUs (AMD EPYC), summing to 11 min.", "Together these used 5.5 vCPU-hours.", "Its runs, timed or not, include those on the perfect crystal, but not any shared ones behind its elements' energies and its competing phases."]}}